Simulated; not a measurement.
{"formula": "Pt", "space_group": "Fm-3m", "property": "the elastic constants, and the bulk, shear and Young's moduli", "method": {"name": "small strains, starting from the crystal as relaxed in rev-vdW-DF2", "program": "VASP 6.6.1", "run_in": "rev-vdW-DF2", "as_run": ["VASP strained the relaxed crystal, in rev-vdW-DF2."], "in_general": "The cell is strained slightly along each independent direction, its atoms are relaxed, and the elastic constants are read from the stresses, in the ground state's own method and magnetic order. The moduli are Hill's means for a dense polycrystal at 0 K. They say how a perfect crystal gives at first, and nothing of when it yields or breaks. Our DFT code, VASP or ABINIT gives the forces and stresses, and our own scripts fit the constants to them. Outside our DFT code they also relax the atoms, and they correct VASP's stress for its cutoff."}, "notes": ["VASP strained the relaxed crystal, in rev-vdW-DF2."], "values": {"bulk_modulus_in_GPa": 263, "shear_modulus_in_GPa": 55, "Young's_modulus_in_GPa": 154}, "structure": {"cell": {"a": 3.95}, "sites": [["Pt", "4a", 0, 0, 0]], "relaxed_in": "rev-vdW-DF2", "starting_structure": "a measured one from the Crystallography Open Database"}, "notes_on_the_results": {"notes": ["Elastic constants in GPa (atoms relaxed under strains of about 2%): C₁₁ = 323, C₁₂ = 234, C₄₄ = 63.1.", "A polycrystal, by Hill's mean: bulk modulus 263 GPa, shear modulus 54.8 GPa, Young's modulus 154 GPa, Poisson's ratio 0.40."]}, "run_times": {"this_calculation": ["The learned potential PET-OMat, finite-difference Hessian to precondition DFT's relaxation, 2 runs (1 atom): 1 s each on 4 vCPUs (AMD EPYC).", "VASP, rev-vdW-DF2 relaxation in a fixed cell for the elastic constants, 2 runs (1 atom, 29×29×29 k-mesh, 1 step): 81 to 94 s each on 16 vCPUs.", "Together these used 47 vCPU-minutes."]}}